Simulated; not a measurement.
{"defect": "a vacancy of O", "place": "1.0 Å into the amorphous Al₂O₃ from interface 2, orthorhombic Hf₀.₅Zr₀.₅O₂(100) over amorphous Al₂O₃", "stack": "orthorhombic Hf₀.₅Zr₀.₅O₂(100) on amorphous Al₂O₃", "series": ["the O vacancy in a stack of orthorhombic Hf₀.₅Zr₀.₅O₂(100) on amorphous Al₂O₃, by its depth at interface 2, orthorhombic Hf₀.₅Zr₀.₅O₂(100) over amorphous Al₂O₃"], "model": "The clean cell has 285 atoms and is 11.3 × 11.3 Å in the plane. It repeats 13 Å of orthorhombic Hf₀.₅Zr₀.₅O₂ and 11 Å of amorphous Al₂O₃, with no vacuum. The periodic stack has 13 Å of orthorhombic Hf₀.₅Zr₀.₅O₂(100), at its own lattice, and 11 Å of amorphous Al₂O₃, with two abrupt interfaces and no hydrogen. The crystal's longest axis is normal to the interfaces, so it is polarised along them, and not across them. The glass was melted and quenched between the crystal's faces, with springs to keep the crystal whole, on the learned potential NEP89, and then annealed on the learned potential PET-MAD, while a restraint kept the layers from polarising along the normal. This one was chosen from 8 that r²SCAN relaxed, by their energies, gaps, built-in fields and odd coordinations. It was made with Hf, of which Zr then replaced half, in an ordered pattern. r²SCAN aged it by keeping whichever of 322 local disturbances lowered it, and relaxed its atoms and its period. The disorder of so small a cell leaves a built-in field of about 0.3 V/nm in the orthorhombic Hf₀.₅Zr₀.₅O₂, in r²SCAN. It is one model of many possible local structures.", "method": "Plane-wave PAW DFT in our DFT code, with waves that fade out about a cutoff of 510 eV and end at 561, the one k-point (¼, ¼, ¼) and 0.01 eV of Gaussian smearing. The meta-GGA r²SCAN and the screened hybrid HSE06 each relaxed all the atoms, at a fixed lattice. The learned potential PET-MAD, which knows no charge, relaxed 44 starts near this site and proposed 6 forms. Rough neutral single points, and then the relaxed states' orbitals, suggested which charges could be stable with the Fermi level between about 0.0 and 5.9 eV on HSE06's scale below. No charge past ±4 was tried, nor past ±2 in a cell that differs from the clean one only by an O atom or an added H. r²SCAN relaxed the likeliest forms, and some that were built by rule, with the charge +2, +1 or 0. In each charge that it held, it also relaxed any new form among the lowest two that another learned potential found from those forms and 32 or more distortions. That search had two rounds, whose starts and forms are counted together, repeats included. The second had more and other distortions, and handed up to twice as many forms to r²SCAN. HSE06 relaxed the lowest of them and further starts, with the charge +2, +1 or 0. Each charge's lowest state was then solved again, in every functional, with a free spin and a search for lower electronic states. A charge counts only if it stays at the defect. Its periodic images are removed by this study's own solution of Komsa and Pasquarello's model, with a Gaussian charge and a fitted dipole between layers of calculated permittivity, lined up at the far atoms. As a check, HSE06 relaxed each state again in a cell of twice the area, without that search. A layer's band edges are calculated apart, in the same functional on a k-mesh, and lined up by the potential at its inner atoms. They are the bulk material's, and lack a thin layer's confinement, though a monolayer's are those of the lone sheet. A crystal's have r²SCAN's shift from spin–orbit coupling, which nothing else has, and a glass's lie in the tails of its bands. No energy has vibrations or temperature.", "known_errors": "Against 10 measured levels of dangling bonds at Si and SiC under SiO₂, HSE06 was 0.58 eV off on average (28% of the gap). That failed our check, as it did no better between like cases than predicting no change. On Si its +1/0 levels were on average 0.31 eV too low (28%), and its 0/−1 levels 0.13 eV too high (12%). On SiC those of a C adatom over a second-layer C, which may not be the measured centre, were 2.01 eV too high (62%). Against 46 measured levels of main-group defects in bulk crystals, placed in the middle of such stacks' channels, HSE06 gave a value for 43, and was 0.13 eV off on average (7% of the gap). That missed our marks, but beat predicting no change between like cases. Against 24 measured levels of transition metals placed likewise, HSE06 was 0.18 eV off on average (13% of the gap). That passed our check. Against 9 measured levels in insulators, which are less surely assigned, HSE06 gave a value for 7, and was 0.54 eV off on average (8% of the insulator's calculated gap), mostly too low. That missed our marks, but beat predicting no change between like cases. Against 36 measured valence offsets at insulators, HSE06 was 0.73 eV off on average (36% of their size), mostly too low. That missed our marks, but beat predicting no change between like cases. HSE06's isotropic hyperfine couplings were a median of 22% from 9 measured ones. That missed our marks, but beat predicting no change between like cases. A 4×4 k-mesh moved r²SCAN's formation energies of seven defects by up to 0.03 eV (about 1%) in a stack on Si that is 12 Å wide, and a Si vacancy's by 0.18 eV (about 5%) in one of 11 Å. The search for forms had one round unless the method says two, and it can miss a lower one, above all in a glass. After one round, a harder search put some charge over 0.1 eV lower in r²SCAN in 18 of 70 random defects, by 0.55 eV on average (19% of those formation energies) and up to 1.3. After two, a third round did so in 8 of 50 others, by 0.47 eV on average (23% of those formation energies) and up to 1.0. A state with fewer than two unpaired electrons had our DFT code's light search for lower electronic states, and its standard one lowered none of 180 such states. In 139 defects, VASP's r²SCAN levels on the same structures differed by 0.02 eV on average (0.8% of the first layer's HSE06 gap).", "notes": ["No vacancy was annealed. An ionic glass can close up around an ionised one, so charge +2 may reach lower forms, which would raise its levels. In two bulk cells of amorphous IGZO, anneals gained 0.5 to 0.9 eV, though much of that may have been the glass's own ageing.", "In HSE06 the valence band of amorphous Al₂O₃ reaches into the gap of orthorhombic Hf₀.₅Zr₀.₅O₂, to 0.44 eV, so a level or a Fermi level under that lies in that band."], "conventions": "Edges, levels and orbitals count from each functional's own valence edge of orthorhombic Hf₀.₅Zr₀.₅O₂, where that layer comes nearest to the defect. A formation energy has the Fermi level there, and exchanges atoms with O₂ molecules. Atoms keep their numbers in the clean stack. The near atoms' places count from the defect's centre, with z across the layers. Each is at its periodic image nearest that, so a bond may cross the cell's edge. An IAO charge is an atom's charge in our DFT code's intrinsic atomic orbitals. A distortion includes any shift of whole layers against each other, which so small a cell can exaggerate.", "the_site_in_the_clean_stack_in_HSE06": {"atoms": [{"atom": "O148", "bonds_angstrom": ["Al 1.788", "Al 1.919", "Zr 2.218"], "bond_angles_degrees": [104.5, 113.1, 114.1], "iao_charge": -0.87}], "distances_between_its_neighbours_angstrom": [2.93, 3.35, 3.48]}, "band_edges_eV": {"HSE06": {"orthorhombic Hf₀.₅Zr₀.₅O₂": {"valence": 0.0, "conduction": 5.57}, "amorphous Al₂O₃": {"valence": 0.44, "conduction": 5.87}}, "HISS": {"orthorhombic Hf₀.₅Zr₀.₅O₂": {"valence": 0.0, "conduction": 6.44}, "amorphous Al₂O₃": {"valence": 0.43, "conduction": 6.94}}, "TASK": {"orthorhombic Hf₀.₅Zr₀.₅O₂": {"valence": 0.0, "conduction": 5.2}, "amorphous Al₂O₃": {"valence": 0.52, "conduction": 6.64}}, "r²SCAN": {"orthorhombic Hf₀.₅Zr₀.₅O₂": {"valence": 0.0, "conduction": 4.45}, "amorphous Al₂O₃": {"valence": 0.51, "conduction": 4.88}}, "G₀W₀ from HSE06, in the bulk crystal, on HSE06's scale, with no like correction to the defect's levels": {"known_error": "G₀W₀'s edges aren't shown to be better than the hybrids'. It has no vertex terms or vibrations, its gap of Si is 1.41 eV, or 26% over the 1.12 measured at room temperature, and a start from r²SCAN made seven crystals' gaps 6 to 15% narrower.", "orthorhombic Hf₀.₅Zr₀.₅O₂": {"valence": -0.77, "conduction": 5.62}}}, "lowest held charges as the Fermi level rises through the gap of orthorhombic Hf₀.₅Zr₀.₅O₂": {"HSE06": ["+2", "+1", "0"], "HISS": ["+2", "+1", "0"], "TASK": ["+2", "+1", "0"], "r²SCAN": ["+2", "+1", "0"]}, "charge_transition_levels": [{"charges": "+2/+1", "eV": {"HSE06": 3.38, "HISS": 4.02, "TASK": 2.96, "r²SCAN": 2.54}, "against orthorhombic Hf₀.₅Zr₀.₅O₂": {"in the gap": ["HSE06", "HISS", "TASK", "r²SCAN"]}, "in_HSE06": {"both_charges_can_be_the_lowest": true, "mass_weighted_distortion_angstrom_root_u": 3.7, "from the edges of orthorhombic Hf₀.₅Zr₀.₅O₂, eV": {"over_valence": 3.38, "under_conduction": 2.19}, "from the edges of amorphous Al₂O₃, eV": {"over_valence": 2.94, "under_conduction": 2.49}, "at the fixed atoms of charge +2": {"vertical_level_eV": 4.89, "relaxation_energy_eV": 1.51}, "at the fixed atoms of charge +1": {"vertical_level_eV": 1.77, "relaxation_energy_eV": 1.61}, "eV in a cell of twice the area": 3.37}}, {"charges": "+1/0", "eV": {"HSE06": 3.77, "HISS": 4.5, "TASK": 3.37, "r²SCAN": 3.02}, "against orthorhombic Hf₀.₅Zr₀.₅O₂": {"in the gap": ["HSE06", "HISS", "TASK", "r²SCAN"]}, "in_HSE06": {"both_charges_can_be_the_lowest": true, "mass_weighted_distortion_angstrom_root_u": 4.0, "from the edges of orthorhombic Hf₀.₅Zr₀.₅O₂, eV": {"over_valence": 3.77, "under_conduction": 1.8}, "from the edges of amorphous Al₂O₃, eV": {"over_valence": 3.33, "under_conduction": 2.1}, "at the fixed atoms of charge +1": {"vertical_level_eV": 5.05, "relaxation_energy_eV": 1.28}, "at the fixed atoms of charge 0": {"vertical_level_eV": 2.34, "relaxation_energy_eV": 1.43}, "eV in a cell of twice the area": 3.75}}], "U = E(q+1) + E(q−1) − 2E(q), in eV, by q": {"+1": {"HSE06": 0.39, "HISS": 0.48, "TASK": 0.41, "r²SCAN": 0.48}}, "charge_states": [{"charge": "+2", "formation_energy_eV": {"HSE06": -0.8, "HISS": -1.7, "r²SCAN": 1.08}, "in_HSE06": {"net_spin_moment_mu_B": 0, "atoms": [{"atom": "Al176", "bonds_angstrom": {"O256": 1.699, "O259": 1.726, "O239": 1.799, "O279": 1.891}, "bond_angles_degrees": [89.0, 89.9, 103.0, 103.8, 111.5, 156.7], "iao_charge": 1.37, "iao_charge_in_the_clean_stack": 1.31}, {"atom": "Al166", "bonds_angstrom": {"O276": 1.796, "O135": 1.85, "O275": 1.883, "O132": 1.908, "O279": 1.944}, "iao_charge": 1.27, "iao_charge_in_the_clean_stack": 1.24}, {"atom": "Zr2", "bonds_angstrom": {"O124": 1.974, "O117": 2.041, "O280": 2.049, "O109": 2.065, "O142": 2.14}, "iao_charge": 1.67, "iao_charge_in_the_clean_stack": 1.73}], "distances_across_the_defect_angstrom": {"Al176–Al166": 3.37, "Al166–Zr2": 4.02, "Al176–Zr2": 4.04}, "largest_move_of_a_host_atom_angstrom": {"within 5 Å": 0.39, "beyond": 0.16}, "localised_orbitals": [{"eV": 4.62, "spin": "both", "filling": 0.0, "share_on_the_near_atoms": 0.84, "largest_shares": {"Al176": 0.21, "Zr2": 0.16, "Al166": 0.08, "O132": 0.07}}], "included_correction_for_periodic_images_eV": 0.28, "near_atoms_angstrom": {"Al176": [-1.22, -0.82, -1.56], "Al166": [1.67, -1.48, 0.06], "O132": [0.15, -2.02, 1.08], "O279": [0.33, -1.87, -1.3], "O280": [-1.08, 1.97, 1.11], "Zr2": [-1.14, 0.31, 2.31], "O239": [-2.27, 0.63, -1.43], "O206": [1.28, 2.42, -0.92], "O275": [2.84, -0.37, -0.91], "Al163": [-0.15, 3.01, -0.02], "O124": [0.72, 0.12, 2.94], "O142": [-2.88, -0.15, 1.16], "O259": [-2.16, -2.08, -0.84], "Al199": [-0.8, -3.04, -0.22], "O135": [2.71, -0.91, 1.48], "O133": [1.67, 2.67, 1.58], "O256": [-1.07, -1.03, -3.24], "O276": [2.43, -2.98, -0.58], "O117": [-2.41, -0.62, 3.61], "O109": [-1.36, 1.71, 3.81]}}, "change of HSE06's formation energy in a cell of twice the area, eV": 0.02}, {"charge": "+1", "formation_energy_eV": {"HSE06": 2.58, "HISS": 2.32, "r²SCAN": 3.62}, "in_HSE06": {"net_spin_moment_mu_B": 1, "atoms": [{"atom": "Al176", "bonds_angstrom": {"O256": 1.757, "O259": 1.778, "O239": 1.84, "O279": 2.128}, "bond_angles_degrees": [81.0, 81.1, 97.0, 99.5, 102.8, 175.9], "iao_charge": 1.04, "iao_charge_in_the_clean_stack": 1.31}, {"atom": "Al166", "bonds_angstrom": {"O276": 1.825, "O135": 1.888, "O132": 1.911, "O275": 1.912, "O279": 1.931}, "iao_charge": 1.21, "iao_charge_in_the_clean_stack": 1.24}, {"atom": "Zr2", "bonds_angstrom": {"O124": 1.994, "O280": 2.042, "O117": 2.076, "O142": 2.139, "O109": 2.151}, "iao_charge": 1.65, "iao_charge_in_the_clean_stack": 1.73}], "distances_across_the_defect_angstrom": {"Al176–Al166": 3.19, "Al176–Zr2": 3.62, "Al166–Zr2": 3.86}, "largest_move_of_a_host_atom_angstrom": {"within 5 Å": 0.26, "beyond": 0.11}, "hirshfeld_spins": {"Al176": 0.37, "Zr2": 0.15, "Al166": 0.1}, "hyperfine_couplings_MHz": [{"atom": "Al176", "isotope": "Al-27", "isotropic": 636.7, "principal_values": [607.0, 607.9, 695.1]}, {"atom": "O279", "isotope": "O-17", "isotropic": -64.9, "principal_values": [-77.7, -58.6, -58.5]}, {"atom": "O132", "isotope": "O-17", "isotropic": -46.7, "principal_values": [-58.4, -40.9, -40.6]}, {"atom": "O239", "isotope": "O-17", "isotropic": -44.1, "principal_values": [-55.1, -38.8, -38.5]}], "localised_orbitals": [{"eV": 2.43, "spin": "up", "filling": 1.0, "share_on_the_near_atoms": 0.91, "largest_shares": {"Al176": 0.39, "Zr2": 0.09, "Al166": 0.08, "O132": 0.07}}, {"eV": 4.73, "spin": "down", "filling": 0.0, "share_on_the_near_atoms": 0.86, "largest_shares": {"Al176": 0.27, "Zr2": 0.17, "Al166": 0.09, "O132": 0.06}}], "included_correction_for_periodic_images_eV": 0.06, "near_atoms_angstrom": {"Al176": [-1.16, -0.61, -1.33], "Al166": [1.59, -1.47, 0.03], "O132": [0.13, -2.07, 1.1], "Zr2": [-1.11, 0.26, 2.18], "O279": [0.36, -2.1, -1.32], "O280": [-1.12, 2.01, 1.13], "O239": [-2.4, 0.75, -1.42], "O206": [1.29, 2.47, -0.94], "Al163": [-0.16, 2.99, -0.03], "O275": [2.83, -0.38, -0.93], "O124": [0.72, 0.1, 2.96], "O259": [-2.14, -2.01, -0.84], "O142": [-2.94, -0.11, 1.15], "Al199": [-0.82, -3.06, -0.27], "O135": [2.69, -0.88, 1.45], "O256": [-1.06, -0.92, -3.06], "O133": [1.66, 2.67, 1.58], "O276": [2.48, -2.98, -0.51], "O117": [-2.38, -0.63, 3.55], "O109": [-1.35, 1.69, 3.77]}}, "change of HSE06's formation energy in a cell of twice the area, eV": 0.01}, {"charge": "0", "formation_energy_eV": {"HSE06": 6.35, "HISS": 6.82, "r²SCAN": 6.64}, "in_HSE06": {"net_spin_moment_mu_B": 0, "atoms": [{"atom": "Al176", "bonds_angstrom": {"O256": 1.819, "O259": 1.844, "O239": 1.866, "Zr2": 3.251}, "bond_angles_degrees": [89.7, 90.1, 92.2, 93.4, 100.3, 175.7], "iao_charge": 0.79, "iao_charge_in_the_clean_stack": 1.31}, {"atom": "Al166", "bonds_angstrom": {"O276": 1.905, "O279": 1.932, "O135": 1.936, "O132": 1.949, "O275": 1.973}, "iao_charge": 1.09, "iao_charge_in_the_clean_stack": 1.24}, {"atom": "Zr2", "bonds_angstrom": {"O124": 2.016, "O280": 2.043, "O142": 2.139, "O117": 2.16, "O109": 2.352, "O132": 2.639, "Al176": 3.251}, "iao_charge": 1.6, "iao_charge_in_the_clean_stack": 1.73}], "distances_across_the_defect_angstrom": {"Al176–Al166": 2.98, "Al176–Zr2": 3.25, "Al166–Zr2": 3.55}, "largest_move_of_a_host_atom_angstrom": {"within 5 Å": 0.15, "beyond": 0.11}, "localised_orbitals": [{"eV": 2.84, "spin": "both", "filling": 1.0, "share_on_the_near_atoms": 0.92, "largest_shares": {"Al176": 0.36, "Zr2": 0.14, "Al166": 0.12, "O132": 0.07}}], "included_correction_for_periodic_images_eV": 0.0, "near_atoms_angstrom": {"Al176": [-1.12, -0.46, -1.19], "Al166": [1.46, -1.37, 0.0], "Zr2": [-1.04, 0.16, 2.0], "O132": [0.06, -2.08, 1.15], "O280": [-1.12, 2.01, 1.14], "O279": [0.34, -2.23, -1.32], "O239": [-2.45, 0.82, -1.41], "Al163": [-0.13, 2.96, -0.01], "O206": [1.33, 2.51, -0.96], "O275": [2.84, -0.34, -0.97], "O259": [-2.15, -1.96, -0.86], "O124": [0.72, 0.1, 2.98], "O135": [2.65, -0.83, 1.42], "O142": [-2.98, -0.1, 1.13], "Al199": [-0.87, -3.07, -0.29], "O256": [-1.02, -0.83, -2.96], "O133": [1.64, 2.67, 1.55], "O276": [2.47, -2.92, -0.46], "O117": [-2.36, -0.67, 3.5], "O109": [-1.34, 1.69, 3.76]}}, "change of HSE06's formation energy in a cell of twice the area, eV": -0.01, "higher_forms_without_the_electronic_search": {"HSE06": [{"eV_higher": 0.06, "net_spin_moment_mu_B": 0, "new_bonds_angstrom": {"Al153–O255": 2.2, "Al174–O279": 1.9}, "broken_bonds_angstrom": {"O132–Al199": 2.93, "Al166–O279": 3.19, "Al176–O279": 2.78, "Al203–O246": 2.94}}], "r²SCAN": [{"eV_higher": 0.04, "net_spin_moment_mu_B": 0, "new_bonds_angstrom": {"Al153–O255": 2.2, "Al174–O279": 1.9}, "broken_bonds_angstrom": {"O132–Al199": 2.92, "Al166–O279": 3.19, "Al176–O279": 2.79, "Al203–O246": 2.99}}]}}], "to_add_to_HSE06's_formation_energies_eV": {"with O from amorphous Al₂O₃ that is in equilibrium with the element Al": -5.0}, "agreement_of_the_functionals": {"formation_energies_of_one_sign": "2 of 3"}, "run_times": ["r²SCAN relaxation in our DFT code, 7 runs (284 to 285 atoms): 178 to 859 s each on 16 vCPUs (AMD EPYC, Intel Xeon).", "search of the defect's forms with the learned potential PET-MAD, 2 runs (284 atoms): 430 to 462 s each on 16 vCPUs (AMD EPYC).", "r²SCAN single point with a search for lower states in our DFT code, 4 runs (284 to 285 atoms): 318 to 667 s each on 16 vCPUs (AMD EPYC, Intel Xeon).", "r²SCAN rough single points on the proposed forms in our DFT code (284 atoms): 351 s on 16 vCPUs (Intel Xeon).", "relaxations with a learned potential, and not DFT, 6 runs (284 atoms): 9 to 18 s each on one shared H100.", "HSE06 relaxation in our DFT code, 4 runs (284 to 285 atoms): 549 to 933 s each on 16 vCPUs (AMD EPYC, AMD EPYC 9755, Intel Xeon).", "HSE06 single point with a search for lower states in our DFT code (285 atoms): 51 s on one H200.", "HSE06 relaxation in our DFT code (284 atoms): 573 s on 32 vCPUs (AMD EPYC).", "HSE06 single point with a search for lower states in our DFT code, 7 runs (284 atoms): 964 to 2,648 s each on 32 vCPUs (AMD EPYC, Intel Xeon).", "HISS single point with a search for lower states in our DFT code, 3 runs (284 atoms): 1,013 to 1,767 s each on 32 vCPUs (AMD EPYC).", "HISS single point with a search for lower states in our DFT code (285 atoms): 72 s on one H200.", "TASK single point with a search for lower states in our DFT code, 4 runs (284 to 285 atoms): 287 to 824 s each on 16 vCPUs (AMD EPYC, Intel Xeon, Intel Xeon 6975P-C).", "HSE06 relaxation in our DFT code, 4 runs (569 to 570 atoms): 32 to 90 s each on one H100."]}